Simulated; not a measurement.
{"formula": "Ti4C3N", "space_group": "Pm-3m", "property": "dilute substitutional solute", "of": {"solute": "Zn"}, "method": {"name": "r²SCAN supercell, relaxed in a fixed cell and corrected for its strain", "program": "dft", "known_error": "In pure non-magnetic metals, plain r²SCAN missed 22 measured heats of solution by 0.13 eV on average and up to 0.5, 32 changes of volume by 0.6 Å³ and up to 3.8, with transition metals' the worst, and 18 bindings with a vacancy by 0.07 eV and up to 0.2, and all three heats at saturation were 0.3 to 0.7 eV too high; no compound was checked."}, "notes": ["One atom of Zn took the place of one of N or C or Ti in a supercell of 72 atoms that repeats every 9.6 Å, and the atoms were relaxed in the fixed cell. Each of four unlike sites was calculated.", "No site between the atoms was calculated. Each relaxation kept its starting symmetry, so a lower form with less would have been missed. Zero-point motion and the entropy of vibrations are left out.", "Only the kinds of vacancy beside the solute were calculated, and the host's commonest may be another.", "An element's sites are numbered in the order in which the structure lists them."], "caution": "Some of these results are doubtful; see the notes after them.", "structure": {"cell": {"a": 4.301}, "sites": [["Ti", "1a", 0, 0, 0], ["Ti", "3c", 0, 0.5, 0.5], ["C", "3d", 0.5, 0, 0], ["N", "1b", 0.5, 0.5, 0.5]], "relaxed_in": "r²SCAN", "starting_structure": "an ordered model of a disordered alloy, made by putting other elements into a structure from the Materials Project or the Crystallography Open Database and relaxing it with the learned potential PET-OMat"}, "values": {"replaces": "N", "heat_of_solution_from_its_element_eV": 3.04, "chemical_potential_of_the_replaced_atom_for_that_heat_from_its_element_eV": -3.18, "heat_of_solution_at_saturation_eV": 3.05, "change_of_volume_Å3_per_solute_atom": 12.1, "strongest_binding_with_a_neighbouring_vacancy_eV": -0.81, "that_vacancy_is_of": "N"}, "ground_state": {"method": "r²SCAN", "program": "dft", "energy_above_hull_meV_per_atom": 0, "magnetic_order": "none"}, "notes_on_the_results": {"notes": ["Its heat of solution on N is 3.04 eV, counted from hcp Zn (space group P6_3/mmc). That is for the growth of the host that favours the solute most, with a chemical potential, counted from the element at 0 K, of −3.18 eV for N, in equilibrium with solid Ti₆C₅ from Alexandria and solid Ti₆C₃N₂ (structure by analogy). It would be 3.14 eV on C, 3.19 eV on Ti2 and 4.02 eV on Ti1, in the growth that favours each. So those differences aren't site preferences. In a growth in which the host is poorest in N, the Zn prefers the site of N to that of C by 0.10 eV. In a growth in which the host is poorest in C, the Zn prefers the site of N to that of C by 0.10 eV. In a growth in which the host is poorest in Ti, the Zn prefers the site of Ti2 to that of N by 0.96 eV. At saturation the heat on N is 3.05 eV, with chemical potentials, counted from the elements at 0 K, of −0.01 eV for Zn and −3.18 eV for N, in equilibrium with solid Ti₆C₅ from Alexandria, solid TiZn₁₆ from the Materials Project and solid Ti₆C₃N₂ (structure by analogy). That heat depends on how stable solid Ti₆C₅ and solid Ti₆C₃N₂ really are, for which only a predicted structure was used. The higher that is, the less dissolves.", "Relaxing moves the nearest atoms: 6 Ti by 0.24 Å outwards on average. By the cell's stress and the host's bulk modulus, each atom of Zn would swell the crystal by 12.1 Å³, or 121% of a mean atom's volume. For the fixed cell's strain, 0.11 eV has been taken off its energy there. For so large a misfit, larger cells changed the heats by up to 0.2 eV in our tests. No moment was put on the solute.", "Its binding energy with a vacancy of N at 4.30 Å is −0.81 eV, so they repel. There the Zn, which is on N, moves 0.04 Å towards the empty site. That is counted from the solute and the vacancy in cells of their own, with every cell corrected for its strain. A lone vacancy takes −0.14 eV on N and 5.98 eV on Ti2, in the growth for which the heat of solution is given.", "With a vacancy of Ti2 at 2.15 Å, the Zn moves over half way into the empty site, and the cell lies 5.58 eV under the two apart. That can part into other defects than those two, so it isn't counted as a binding, though it may be bound."]}, "run_times": {"this_property": ["Choice of a supercell: 3 s on 16 vCPUs (AMD EPYC).", "r²SCAN single point, 19 runs: from 13 s (8 atoms, 1,944 k-points) to 5.1 min (71 atoms, 6×6×6 k-mesh) on 16 vCPUs (AMD EPYC), summing to 32 min.", "r²SCAN relaxation in a fixed cell, 16 runs (3×3×3 k-mesh): from 17 s (72 atoms, 4 steps) to 3.4 min (71 atoms, 13 steps) on 16 vCPUs (AMD EPYC), summing to 13 min.", "Together these used 12 vCPU-hours.", "Its runs, timed or not, include those on the perfect crystal, but not any shared ones behind its elements' energies and its competing phases."]}}